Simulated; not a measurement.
{"title": "Diffusion of Rh through Ni₂Al₃, by Al vacancies", "series": ["Guests in Ni₂Al₃, on the Al site", "Rh in intermetallic compounds, on a host atom's site"], "method": "Plane-wave PAW DFT in our DFT code, in a neutral periodic cell of the ideal crystal, of fixed size, at 0 K, with no zero-point energy or spin–orbit coupling. The learned potential PET-MAD-S 1.6 proposed starting structures, and gives none of the values. r²SCAN relaxed them with quicker settings: a 2×2×2 k-mesh, a smearing of 0.2 eV, coarser grids, larger cores for a host's late metals, and plane waves that fade out around 390 eV. r²SCAN's energies are single points at those structures, on a 6×6×6 mesh (interpolated from a coarser one) with that cutoff at 510 eV and a search for lower electronic and magnetic states, and are extrapolated from a smearing of 0.1 eV to none. PBEsol, RPBE and optB86b-vdW gave single points on the coarse mesh, with spin only where r²SCAN has moments and with those structures stretched to each one's own lattice, and take r²SCAN's correction for the mesh.", "search": "The potential found 41 forms and tried 118 paths between them. r²SCAN then made 27 relaxations, screened the saddles that could matter by single points, and made 17 climbing-image elastic bands, from bent starts. No saddle's vibrations were calculated. The search allows one vacancy, within 5.2 Å of the guest, and at most one host atom on a wrong site, so it leaves out clusters of vacancies. This is diffusion through the perfect lattice, while in a real film grain boundaries are often much faster.", "definitions": "The migration barrier is the highest saddle of the lowest path found on which the guest can travel without end, over the defect's lowest form. The pair has to travel as a whole, so the vacancy must also get round the guest, or leave it and come back. A binding energy is positive where the two attract. The activation energies are the highest saddle over the lone guest on its site, with and without the cost of making the vacancy, and hold at low temperature while few guests are paired. But where a vacancy costs less than the binding energy, most guests on these sites are paired in equilibrium, so the one with equilibrium vacancies counts from the pair, and equals the migration barrier. Clusters aren't allowed for. A guest that prefers another sort of site has to pay that difference too. A removed host atom goes to a reservoir at either of two limits. Each is where the host meets that pure element (face-centred cubic Ni; face-centred cubic Al) or, if that comes first, where the other element's vacancies cost nothing. Each method has its own limits, which are named as in r²SCAN. These are outer bounds, which ignore antisites, the host's other compounds and any that the guest would form. A relaxation volume is by how much the defect would swell the crystal at a fixed shape (which the bulk modulus also assumes), and directions are on the conventional cell's three axes.", "known_errors": "Against measurements, the main method's activation energies with equilibrium vacancies, taken at a pure element's chemical potential or midway between the two and not at these records' narrower limits, were 51% off on average (2.25 eV, and at worst 101% too high, for Mo in MoSi₂) for 10 cases in TiC, ZrC, NbC, NiAl, MoSi₂, TiSi₂, CoSi₂ and TiN, and 9 were too high. That misses our mark for the values. The other functionals erred alike. The cell's size and the search's limits explain a part. The rest, which wasn't tested, is probably that real samples are off stoichiometry, and diffuse by clusters of defects or along boundaries. So diffusion in a real film may be many decades faster. The barrier wasn't checked apart from the other terms. In tests, a final mesh 1.6 times as dense moved 9 barriers by 0.01 eV on average (0.4% of their size, and 0.03 eV at most), and 21 vacancies' formation energies by 0.03 eV on average (1.4% of their size, and 0.13 eV at most). Cells of twice the size moved 14 barriers by 0.09 eV on average (3.0% of their size, and 0.39 eV at most), and 12 vacancies' formation energies by 0.07 eV on average (2.3% of their size, and 0.29 eV at most). VASP in our DFT code's place moved 7 barriers by 0.01 eV on average (0.3% of their size, and 0.02 eV at most), and 4 vacancies' formation energies by 0.01 eV on average (0.3% of their size, and 0.02 eV at most). The search can miss a lower path or form. Of 53 routes that a test searched again, twice as hard and with other potentials, 4 ended with a saddle or a resting form over 0.1 eV lower, and 2 with one that much higher, by up to 23% of the barrier. Binding energies are less sure in proportion. The denser mesh moved 7 of them by 0.03 eV on average (9% of their size, and 0.06 eV at most), and the larger cells moved 10 by 0.04 eV (10%, and 0.14 eV at most).", "doubts": ["Some of these results are doubtful; see the notes after them."], "host": {"name": "Ni₂Al₃", "structure": "Ni₂Al₃ type", "space_group": "P-3m1 (164)", "r²SCAN lattice constants, Å": [4.005, 4.005, 4.869], "r²SCAN bulk modulus, GPa": 145, "supercell": "90 sites, at least 11.96 Å from their images", "formation energy, eV per atom": {"r²SCAN": -0.64, "PBEsol": -0.62, "RPBE": -0.6, "optB86b-vdW": -0.62}, "r²SCAN mean Bader charges, e": {"Ni": -2.75, "Al": 1.83}, "r²SCAN chemical potentials, in eV from the pure elements'": {"Ni-rich": {"Ni": 0.0, "Al": -1.06}, "Al-rich": {"Ni": -1.6, "Al": 0.0}}}, "values": {"migration barrier, eV": {"r²SCAN": 1.31, "PBEsol": 1.47, "RPBE": 1.28, "optB86b-vdW": 1.4}, "vacancy's formation energy, eV": {"against pure Al": {"r²SCAN": 3.22, "PBEsol": 3.15, "RPBE": 2.77, "optB86b-vdW": 2.96}, "Ni-rich": {"r²SCAN": 2.15, "PBEsol": 2.12, "RPBE": 1.78, "optB86b-vdW": 1.93}, "Al-rich": {"r²SCAN": 3.22, "PBEsol": 3.15, "RPBE": 2.77, "optB86b-vdW": 2.96}}, "activation energy with equilibrium vacancies, eV": {"Ni-rich": {"r²SCAN": 3.16, "PBEsol": 3.06, "RPBE": 2.71, "optB86b-vdW": 2.87}, "Al-rich": {"r²SCAN": 4.23, "PBEsol": 4.1, "RPBE": 3.7, "optB86b-vdW": 3.9}}, "binding energy of the lowest pair, eV": {"r²SCAN": 0.3, "PBEsol": 0.53, "RPBE": 0.35, "optB86b-vdW": 0.46}, "activation energy at a fixed concentration of vacancies, eV": {"r²SCAN": 1.01, "PBEsol": 0.94, "RPBE": 0.93, "optB86b-vdW": 0.94}, "the path's highest hop that moves the guest": {"in which": "the guest moves 2.33 Å", "its top over the lowest pair, eV": {"r²SCAN": 1.31, "PBEsol": 1.52, "RPBE": 1.28, "optB86b-vdW": 1.43}}, "directions": "That barrier is for travel within the (0 0 1) plane or any equivalent. A vacancy that goes further than 5.2 Å from the guest wasn't tried, and might open more directions at that barrier.", "migration barrier in all three dimensions (an upper bound), eV": {"r²SCAN": 1.56, "PBEsol": 1.75, "RPBE": 1.43, "optB86b-vdW": 1.63}, "agreement": "r²SCAN, PBEsol, RPBE and optB86b-vdW put the migration barrier from 1.28 to 1.47 eV, a spread of 15% of r²SCAN's value."}, "rates": {"about": "Each is log₁₀ of a rate in s⁻¹, as ν exp(−E/kT) with that functional's energy. ν is 3 THz, the frequency in a sine-shaped well of the limiting hop's r²SCAN height, length and mass. That leaves out the entropy and the number of equivalent hops, which can add two or more decades, and an error of 0.1 eV is 0.75 decades at 400 °C.", "one pair's passages over the highest saddle": {"100 °C": {"r²SCAN": -5.2, "PBEsol": -7.4, "RPBE": -4.8, "optB86b-vdW": -6.5}, "400 °C": {"r²SCAN": 2.7, "PBEsol": 1.5, "RPBE": 2.9, "optB86b-vdW": 2.0}, "800 °C": {"r²SCAN": 6.3, "PBEsol": 5.6, "RPBE": 6.5, "optB86b-vdW": 5.9}}}, "the lowest form, in r²SCAN": {"form": "The guest is on a site of Al, 0.12 Å from its centre. Empty or shared site: Ni (2.4 Å from the guest). An atom of Ni (3.9 Å from the guest) stands on a site of Al.", "guest's nearest atoms' distances, Å": {"Ni": [2.51, 2.54, 2.6, 2.62], "Al": [2.52, 2.55, 2.62, 2.64, 2.65, 2.91]}, "guest's Bader charge, e": -1.68, "guest's Bader volume, Å³": 24.1, "guest's moment, μB": 0.0, "relaxation volume, Å³": -8.8, "atoms around the guest (x y z from it, Å)": "Ni 0.06 -0.08 2.51; Al -1.96 0.92 1.29; Ni 0.09 -0.12 -2.54; Al -1.94 -0.95 -1.35; Ni 2.09 1.10 -1.07; Ni 0.04 -2.38 -1.08; Al 1.98 1.02 1.37; Al 0.06 -2.26 1.36; Al -0.03 2.11 -1.60; Al 2.06 -1.22 -1.65"}, "the highest saddle, in r²SCAN": {"on a hop in which": "the guest moves 2.33 Å", "guest's nearest atoms' distances, Å": {"Ni": [2.42, 2.43, 2.7, 3.02], "Al": [2.53, 2.57, 2.79, 2.8]}, "guest's Bader charge, e": -0.92, "guest's Bader volume, Å³": 22.6, "guest's moment, μB": 0.0, "relaxation volume, Å³": -3.3, "atoms around the guest (x y z from it, Å)": "Ni -0.95 1.51 -1.63; Ni 1.18 0.27 2.11; Al 1.14 -2.03 0.99; Al -0.93 -0.89 -2.22; Ni 1.08 -2.01 -1.44; Al -2.74 0.29 -0.43; Al -0.89 -0.86 2.51; Ni 1.08 0.28 -2.81; Al -0.92 -3.15 -0.46; Al 3.02 1.38 0.93"}, "path": {"about": "Energies here are r²SCAN's with the quicker settings, over form A, which is the lowest with the final ones. These hops can be repeated without end, and each round advances the guest by 2.0 Å along [1 0 0] on average.", "forms": {"A": {"energy, eV": 0.0, "form": "The guest is on a site of Al, 0.12 Å from its centre. Empty or shared site: Ni (2.4 Å from the guest). An atom of Ni (3.9 Å from the guest) stands on a site of Al."}, "B": {"energy, eV": 0.15, "form": "The guest lies off the sites, 2.39 Å from the nearest. Empty sites: Al (2.4 Å from the guest), Al (2.4 Å from the guest)."}, "C": {"energy, eV": 0.26, "form": "The guest lies off the sites, 2.39 Å from the nearest. Empty sites: Al (2.4 Å from the guest), Al (2.4 Å from the guest)."}, "D": {"energy, eV": 0.46, "form": "The guest is on a site of Al, 0.11 Å from its centre. Empty site: Al (2.6 Å from the guest)."}}, "hops": [{"from": "B", "to": "C", "in which": "an atom of Al moves 2.7 Å", "top, eV": 1.13}, {"from": "C", "to": "D", "in which": "the guest moves 2.33 Å", "top, eV": 1.31}, {"from": "D", "to": "C", "in which": "the guest moves 2.33 Å", "top, eV": 1.31}, {"from": "C", "to": "B", "in which": "an atom of Al moves 2.7 Å", "top, eV": 1.13}]}, "notes_on_the_results": {"doubts": ["The host's atoms are arranged otherwise in the lowest pair than round the lone vacancy. The other methods take r²SCAN's choice for each, which may itself make their binding energies differ."]}, "run_times": ["r²SCAN relaxation of the perfect supercell, in our DFT code (90 atoms): 26 s on 16 vCPUs (AMD EPYC).", "r²SCAN single points at the full cutoff, on the fine mesh with a search for lower electronic states, and on the coarse mesh, in our DFT code, 11 runs (89 to 90 atoms): 25 to 48 s each on one H100.", "single points in PBEsol, RPBE, optB86b-vdW, in our DFT code, 4 runs (89 to 90 atoms): 9 to 36 s each on one H100.", "relaxations of a reference crystal or molecule in each functional, in our DFT code, 8 runs (1 to 5 atoms): 6 to 34 s each on 8 vCPUs (AMD EPYC, Intel Xeon).", "a search for forms and paths with the learned potential PET-MAD-S 1.6, which only proposes structures (89 atoms): 767 s on 8 vCPUs (Intel Xeon).", "a stretch of the search for the lowest path, which is many r²SCAN relaxations and elastic bands, in our DFT code (89 atoms): 392 s on one H100.", "a search for single sites' forms with the learned potential PET-MAD-S 1.6, which only proposes structures, 2 runs (89 to 90 atoms): 92 to 449 s each on 4 vCPUs (AMD EPYC).", "r²SCAN relaxations of one site, in our DFT code, 2 runs (89 to 90 atoms): 186 to 208 s each on 8 vCPUs (AMD EPYC, AMD EPYC 9755)."]}